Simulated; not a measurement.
{"formula": "SmNiGa", "space_group": "Pnma", "property": "plasma frequency and Fermi velocity", "method": {"name": "r²SCAN", "program": "Our DFT code and BoltzTraP2 26.3.1", "known_error": "In our tests on 28 metals, its plasma frequencies missed the measured ones by 13% in the median and were mostly too high, most of all in the magnets Fe and FeSn, at 1.7 and 2.6 times the measured."}, "notes": ["BoltzTraP2 interpolated the bands from 1078 irreducible k-points. The sums over the Fermi surface are at 300 K, without spin–orbit coupling. The plasma frequency is Drude's, unscreened. All electrons are taken to have one mean free path λ, which isn't calculated. Correlations that make electrons heavier are left out.", "The remaining notes are on the crystal's structure and ground state.", "Sm is calculated as trivalent, with its 4f electrons held in the core, so their moment and levels are left out. Its PAW file is pslibrary's, regenerated with an added f projector that was set by agreement with VASP."], "values": {"plasma_frequency_eV": 3.09, "rms_fermi_velocity_1e5_m_per_s": 3.39, "resistivity_times_mean_free_path_1e-16_ohm_m2": 18.8, "lowest_plasma_frequency_eV": 2.86, "highest_plasma_frequency_eV": 3.21, "resistivity_times_mean_free_path_along_best_axis_1e-16_ohm_m2": 17.6, "resistivity_times_mean_free_path_along_worst_axis_1e-16_ohm_m2": 21.1}, "structure": {"cell": {"a": 7.033, "b": 4.399, "c": 7.157}, "sites": [["Sm", "4c", 0.026, 0.25, 0.1943], ["Ni", "4c", 0.3062, 0.25, 0.9125], ["Ga", "4c", 0.1768, 0.25, 0.5863]], "relaxed_in": "r²SCAN", "starting_structure": "a calculated one from the Materials Project"}, "ground_state": {"method": "r²SCAN", "program": "our DFT code", "energy_above_hull_meV_per_atom": 0, "magnetic_order_without_4f_moments": "none"}, "notes_on_the_results": {"notes": ["The plasma frequency is 3.21 eV along a, 3.18 along b and 2.86 along c, with a root mean square of 3.09. On their own k-mesh, these sums have 0.59 states per eV and atom at the Fermi level.", "The resistivity times λ is 17.6 × 10⁻¹⁶ Ω m² along b, 18.1 along a and 21.1 along c, with a harmonic mean of 18.8."]}, "run_times": {"this_property": ["Our DFT code, r²SCAN single point with band energies, 7 runs (12 atoms, 192 k-points): from 13 s (bands at 69 k-points) to 45 s (bands at 1,078 k-points) on 16 vCPUs (AMD EPYC), summing to 2.6 min.", "BoltzTraP2, band interpolation and Boltzmann transport, 4 runs (12 atoms, 8 bands): from 3 s (69 irreducible k-points) to 10 s (1,078 irreducible k-points) on 4 vCPUs (AMD EPYC), summing to 21 s.", "Together these used 44 vCPU-minutes."]}}